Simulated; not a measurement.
{"formula": "SrRuVO6", "space_group": "P3", "property": "band gap", "method": {"name": "HSE06, without phonons or spin–orbit coupling", "program": "dft", "known_error": "In our one test on a magnet of a 4d or 5d metal HSE06's gap was about 2 eV wider than the measured one, and in 44 magnetic insulators of 3d metals it missed by 0.7 eV on average."}, "notes": ["Whether the gap is direct is judged in the zone of the magnetic cell, which is 4 times as large as the crystal's primitive cell and folds its bands.", "Excitations within a partly filled d shell can absorb light far below this gap.", "The remaining notes are on the crystal's structure and ground state.", "A non-collinear magnetic order, of which none was calculated, may be lower.", "r²SCAN can choose the wrong magnetic order, or give one to a crystal that really has none."], "caution": "The crystal's structure or ground state is in some doubt; see the notes after the results.", "structure": {"cell": {"a": 5.094, "c": 5.345}, "sites": [["Sr", "1a", 0, 0, 0], ["Ru", "1b", "1/3", "2/3", 0.4649], ["V", "1c", "2/3", "1/3", 0.528], ["O", "3d", 0.3787, 0.3682, 0.6847], ["O", "3d", 0.3909, 0.0095, 0.2877]], "relaxed_in": "r²SCAN", "starting_structure": "a calculated one from the Alexandria database"}, "values": {"band_gap_eV": 2.59, "gap_type": "indirect", "least_direct_gap_eV": 2.62}, "ground_state": {"method": "r²SCAN", "program": "dft", "energy_above_hull_meV_per_atom": 63, "band_gap_eV": 1.29, "magnetic_order": "antiferromagnetic"}, "notes_on_the_results": {"notes": ["The remaining notes are on the crystal's structure and ground state.", "The ground state leaves out spin–orbit coupling, which is strong on Ru, and can change or remove the moments, and with them the order and any gap."]}, "run_times": {"this_property": ["HSE06 single point with band energies (36 atoms, 18 k-points, bands at 8 k-points, spin-polarised): 5.1 min on 16 vCPUs (AMD EPYC)."]}}